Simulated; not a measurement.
{"formula": "FeC3O3S", "space_group": "P-1", "property": "Bader charges", "method": {"name": "r²SCAN+rVV10, with Bader's analysis of the density", "program": "our DFT code", "known_error": "In our tests on over 100 crystals, our DFT code's and VASP's mean charges of an element differed by 0.01 e in the median, and by about 0.3 e at most, in perchlorates, where our DFT code's match a calculation with all the electrons."}, "notes": ["A Bader charge is not an oxidation state: in a salt it's usually smaller, and in an alloy it also counts how the atoms share the space.", "Our own script averages the atoms' charges, and gives any maximum of the density on a bond between two like atoms of a non-metal or metalloid to those atoms.", "The remaining notes are on the crystal's structure and ground state.", "In a crystal of molecules, the gap in r²SCAN+rVV10 was typically 35 to 45% narrower than by G₀W₀ in our tests."], "structure": {"cell": {"a": 6.332, "b": 7.516, "c": 11.309, "alpha": 85.02, "beta": 75.06, "gamma": 78.67}, "sites": [["Fe", "2i", 0.1383, 0.0079, 0.2242], ["Fe", "2i", 0.2945, 0.6778, 0.2652], ["C", "2i", 0.0443, 0.5971, 0.3255], ["C", "2i", 0.104, 0.2147, 0.1382], ["C", "2i", 0.1401, 0.0131, 0.7124], ["C", "2i", 0.1652, 0.1019, 0.3553], ["C", "2i", 0.3468, 0.7048, 0.4081], ["C", "2i", 0.4692, 0.4656, 0.2309], ["O", "2i", 0.0811, 0.3525, 0.0864], ["O", "2i", 0.119, 0.4565, 0.6392], ["O", "2i", 0.1792, 0.1665, 0.4405], ["O", "2i", 0.32, 0.0315, 0.6705], ["O", "2i", 0.3804, 0.7235, 0.5005], ["O", "2i", 0.4212, 0.6741, 0.7901], ["S", "2i", 0.2429, 0.7937, 0.0834], ["S", "2i", 0.4843, 0.8719, 0.1435]], "relaxed_in": "r²SCAN+rVV10", "starting_structure": "a measured one from the Crystallography Open Database"}, "values": {"mean_charges_e": {"Fe": 0.79, "C": 1.0, "O": -1.19, "S": -0.23}, "mean_basin_volumes_Å3": {"Fe": 9.8, "C": 10.4, "O": 19.2, "S": 26.5}}, "ground_state": {"method": "r²SCAN+rVV10", "program": "our DFT code", "energy_above_hull_meV_per_atom": 300, "magnetic_order": "none"}, "notes_on_the_results": {"notes": ["The remaining notes are on the crystal's structure and ground state.", "Its volume ends 7% smaller than in the measured structure from which it began. The calculation leaves out thermal and zero-point expansion."]}, "run_times": {"this_property": ["Our DFT code, r²SCAN+rVV10 single point with Bader charges (32 atoms, 90 k-points): 53 s on 16 vCPUs (Intel Xeon)."]}}